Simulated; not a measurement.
{"formula": "Sc2Te3", "space_group": "C2/c", "property": "band gap", "method": {"name": "HSE06, without phonons or spin–orbit coupling, but for the values that name the coupling", "program": "dft", "known_error": "In our tests on 27 semiconductors to which it gave under 1 eV, HSE06 missed the measured gap by 0.2 eV on average."}, "notes": ["The change that spin–orbit coupling makes to the gap is from HSE06 made self-consistent with it.", "The gap with the coupling is the one to compare with measurement.", "In our tests on 16 gaps under 4 eV, HSE06 with the coupling was 0.2 eV narrower than measured on average, and it can be 1 eV narrower in an ionic crystal.", "Coordinates of k are in the reciprocal axes of the conventional cell."], "structure": {"cell": {"a": 7.188, "b": 12.359, "c": 7.095, "beta": 109.49}, "sites": [["Sc", "4e", 0, 0.25, 0.25], ["Sc", "4e", 0, 0.5861, 0.25], ["Te", "4c", 0.25, 0.25, 0], ["Te", "8f", 0.2468, 0.4162, 0.5005]], "relaxed_in": "r²SCAN+rVV10", "starting_structure": "a calculated one from the Alexandria database"}, "values": {"band_gap_eV": 0.51, "gap_type": "indirect", "valence_top_at": "Γ", "conduction_bottom_at": "zone-boundary point k = (0, 1, 0)", "least_direct_gap_eV": 0.92, "least_direct_gap_at": "zone-boundary point k = (0, 1, 0)", "band_gap_with_spin_orbit_eV": 0.19, "least_direct_gap_with_spin_orbit_eV": 0.89}, "ground_state": {"method": "r²SCAN+rVV10", "program": "dft", "energy_above_hull_meV_per_atom": 40, "band_gap_eV": 0.17, "band_gap_with_spin_orbit_eV": 0.0, "magnetic_order": "none"}, "notes_on_the_results": {"notes": ["The remaining notes are on the crystal's structure and ground state.", "The crystal lies 40 meV per atom above another structure of this formula, a measured one (COD 9008008) in space group Fddd."]}, "run_times": {"this_property": ["HSE06 single point (10 atoms, 4×4×4 k-mesh): 22 s on 16 vCPUs (AMD EPYC).", "HSE06 single point with band energies, 2 runs (10 atoms): 12 s (18 k-points, bands at 1 k-point) and 28 s (4×4×4 k-mesh, bands at 5 k-points) on 16 vCPUs (AMD EPYC).", "HSE06+SOC single point with band energies (10 atoms, 18 k-points, bands at 1 k-point): 1.7 min on 16 vCPUs (AMD EPYC).", "Together these used 43 vCPU-minutes."]}}